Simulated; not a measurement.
{"formula": "Ce2BiON", "space_group": "I-4m2", "property": "magnetic ground state among collinear orders", "method": {"name": "r²SCAN", "program": "dft", "known_error": "On compounds of Ce, Yb and the actinides in our tests, it told rightly whether a magnet has a net moment or is an antiferromagnet in 29 of 41, and gave moments to 30 of 43 that have no magnetic order. Its competing phases and elements may have used any of our builds. Put on one zero, their energies agreed within 0.13 meV per atom in nine of ten, but about one magnetic run in fifty ended in another state."}, "notes": ["The moments are spins alone, and a site's is that within a sphere whose radius is about 0.4 of its atom's shortest bond.", "The values with spin–orbit coupling rest on a further run, with no atom moved and the spins started along c. All the others leave it out.", "r²SCAN leaves the 4f electron of trivalent Ce at the Fermi level, which can make an insulator a metal. A partly filled 4f shell has several states in r²SCAN, and a calculation can end in one that is up to 0.1 eV per atom above the lowest.", "The moment on Ce is the spin alone, without the orbital moment, which opposes the spin and is usually larger."], "caution": "Some of these results are doubtful; see the notes after them.", "structure": {"cell": {"a": 4.006, "c": 13.286}, "sites": [["Ce", "4e", 0, 0, 0.3353], ["Bi", "2a", 0, 0, 0], ["O", "2c", 0, 0.5, 0.25], ["N", "2d", 0, 0.5, 0.75]], "relaxed_in": "r²SCAN", "starting_structure": "a calculated one from the Alexandria database"}, "values": {"magnetic_order": "antiferromagnetic", "kind_of_order_is_decided_in_this_method": true, "net_moment_μB_per_formula_unit": 0.0, "site_moments_μB": {"Ce": [0.4, -0.4], "N": [0.05, -0.05]}, "with_spin_orbit": {"sizes_of_spin_moments_μB": {"Ce": 0.38}}, "without_it_on_the_same_k_points": {"sizes_of_spin_moments_μB": {"Ce": 0.4}}, "list_of_orders": [{"order": "the ground state's order (spins opposed in none of the Ce–Ce pairs at 3.63 Å and all at 4.31 Å)", "energy_meV_per_magnetic_atom": -18.3}, {"order": "spins opposed in all of the Ce–Ce pairs at 3.63 Å and all at 4.31 Å", "energy_meV_per_magnetic_atom": -16.8}, {"order": "spins opposed in half of the Ce–Ce pairs at 3.63 Å and all at 4.31 Å", "energy_meV_per_magnetic_atom": -3.2}, {"order": "parallel spins (0.3 μB on Ce)", "energy_meV_per_magnetic_atom": 0}]}, "ground_state": {"method": "r²SCAN", "program": "dft", "energy_above_hull_meV_per_atom": 0}, "notes_on_the_results": {"notes": ["By their coarse meshes of k-points, the list's energies can be several meV off.", "Spins are parallel out to 4.01 Å, and opposed in all of the Ce–Ce pairs at 4.38 Å and in none at 5.67 Å. The spins form (001) layers 2.3 to 4.4 Å apart, two up and two down. DFT often gives a metal weak moments that the real one lacks, so this one's may not be real.", "This is the lowest state found from seven collinear starts. The list's distances and energies, per Ce, are from rougher runs with fewer k-points, on the structure to which parallel spins first relaxed. With the two compared states relaxed and with the full k-points, this state lies 17.9 meV per Ce below parallel spins. The list leaves out further states, from +2.8 up."]}}